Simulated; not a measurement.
{"formula": "LiBa2Ag3Sb4", "space_group": "P-4m2", "property": "orbital make-up of the electronic states", "method": {"name": "r²SCAN+rVV10, with Löwdin's projections of the states", "program": "our DFT code", "known_error": "In our tests on 61 crystals, our DFT code and VASP agreed within 0.05 eV on a centre and 1 point on a share nine times in ten, but another choice of orbitals often changes a share by 10 to 60% of itself, and typically moves a centre by 0.1 eV, or by 0.3 for an early metal's d and 0.7 for a metal's p."}, "notes": ["Our DFT code projects the states on free atoms' orbitals, made orthogonal by Löwdin's method, and our own script averages over energy, so counts and shares are approximate.", "A shell's centre is the mean energy of the middle 80% of its filled states, over all its element's atoms, and its marks are the means around their 10% and 90% points. Its count includes its share of the bonds, so a formally empty shell has one too.", "Energies are from the Fermi level, and states are counted down to −12 eV, or −17 for Ba 5p, Sb 5s and Sb 5p. A shell may have gaps between its marks, so its centre is a mean and needn't be a level. Weight in a distant band can pull a mark far out, and the centre too.", "Densities of states are of both spins, and are converged to about 5%, except beside narrow peaks and in dips. Those at the Fermi level are averaged over about 0.1 eV, so beside a steep edge they take in its tail.", "The rest of the states lies in shells that aren't named, such as most elements' outer s, or in no orbital, as between the atoms. Most metals' empty p shells aren't projected on, so their neighbours' counts and shares take in part of that weight.", "The empty d shell of Ba is projected on for the shares, and not for the counts.", "The d shell of Ba is wide enough to take in part of the neighbours' states, so its weight at the Fermi level can be too high.", "These states are calculated without spin–orbit coupling, which would split Ba 5p and Sb 5p."], "values": {"filled_shells": {"Ba 5p": {"electrons_per_atom": 6.0, "centre_eV": -13.61, "lower_mark_eV": -13.7, "upper_mark_eV": -13.3}, "Ag 4d": {"electrons_per_atom": 9.8, "centre_eV": -4.86, "lower_mark_eV": -5.5, "upper_mark_eV": -3.7}, "Sb 5s": {"electrons_per_atom": 1.8, "centre_eV": -9.07, "lower_mark_eV": -10.7, "upper_mark_eV": -4.4}, "Sb 5p": {"electrons_per_atom": 4.2, "centre_eV": -2.32, "lower_mark_eV": -5.5, "upper_mark_eV": -0.5}}, "states_at_the_fermi_level_per_eV_per_atom": 0.31, "mean_states_per_eV_per_atom_in_ranges_from_the_fermi_level": {"−1.5 to 0 eV": 0.57, "−0.3 to 0 eV": 0.4, "0 to 0.3 eV": 0.25, "0 to 1.5 eV": 0.14}, "shares_at_the_fermi_level_percent": {"Sb 5p": 69, "Ba 5d": 13, "Ag 4d": 9, "Sb 5s": 4, "the rest": 5}, "states_at_the_fermi_level_per_eV_per_atom_of_its_element": {"Ba 5d": 0.2, "Ag 4d": 0.097, "Sb 5s": 0.029, "Sb 5p": 0.54}}, "structure": {"cell": {"a": 4.773, "c": 11.726}, "sites": [["Li", "1a", 0, 0, 0], ["Ba", "2g", 0, 0.5, 0.2414], ["Ag", "1b", 0.5, 0.5, 0], ["Ag", "2g", 0, 0.5, 0.6366], ["Sb", "1c", 0.5, 0.5, 0.5], ["Sb", "1d", 0, 0, 0.5], ["Sb", "2g", 0, 0.5, 0.8693]], "relaxed_in": "r²SCAN+rVV10", "starting_structure": "a calculated one from the Alexandria database"}, "ground_state": {"method": "r²SCAN+rVV10", "program": "our DFT code", "energy_above_hull_meV_per_atom": 5, "magnetic_order": "none"}, "notes_on_the_results": {"notes": ["Within 1.5 eV of the Fermi level the density of states, per eV and atom and averaged over about 0.1 eV, is highest (0.89) at −1.40 eV. It stays above half of that from −1.78 to −0.48 eV, which reaches beyond those 1.5 eV. Within 1.5 eV of the Fermi level it is lowest (0.094) at +0.90 eV."]}, "run_times": {"this_property": ["Our DFT code, r²SCAN+rVV10 single point with density of states, 2 runs (10 atoms, 192 k-points, 1,176-point k-mesh for the density of states): 47 to 54 s each on 16 vCPUs (Intel Xeon).", "Of these, the runs added for the analysis of the shells (methods run: r²SCAN+rVV10) used 14 vCPU-minutes.", "Of these, the runs added for the analysis of the Fermi level (methods run: r²SCAN+rVV10) used 13 vCPU-minutes.", "A calculation may also rest on runs that weren't added for it."]}}